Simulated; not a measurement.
{"fragment": "Al", "formula": "Al", "covered_by": "Al*, 16 in the cell, or 13.8 a nm²", "face": "Al₃Sc(111)", "about": "Part of a network of reactions for the thermal atomic layer deposition of Al3Sc on itself. The slab was cut from the crystal at rev-vdW-DF2's lattice (a = 4.094 Å), and is 7.3 Å thick, with its lowest 50% of atoms held and Al and Sc outermost. In rev-vdW-DF2 it had the lowest surface energy of 9 endings of 5 low-index faces that aren't polar, each in its smallest cell, at chemical potentials midway between those of the film's equilibria with its two neighbouring solids. In rev-vdW-DF2's tests of this slab with Cl, CO and an adatom, a finer k-mesh than the energies' moved an energy of adsorption by up to 0.03 eV (2.3%), a wider cell (where the site was the same) by 0.04 eV (2.8%), and more held layers by 0.11 eV (7.6%), where the percentages are of those energies' mean size.", "method": "Plane-wave PAW DFT in our DFT code. rev-vdW-DF2 made the structures and vibrations, from starts that learned potentials proposed, and r²SCAN+rVV10, optB88-vdW and RPBE are single points on those structures. optB88-vdW is close kin to rev-vdW-DF2, so their agreement shows little. RPBE has no dispersion, so it binds large fragments too weakly, to the slab and to each other. A star marks what is adsorbed. Energies are electronic, with no zero-point energy unless they say so. PET-MAD ran with D3 dispersion. The slab is Al48Sc16, with its lowest 32 atoms held, in a cell of 1.16 nm² by 25 Å, with a dipole correction. Its k-mesh is 2×2 shifted for structures and 3×3 shifted for energies, which are extrapolated from a Gaussian smearing of 0.2 eV. Each energy had a search for lower electronic states. rev-vdW-DF2's also tested for a magnet, and the other methods have spin only where it found one. In a bond or a structure the slab's atoms are marked (s) and the layer's (l), and z is from the slab's highest atom under the layer alone. Atoms count as bonded within 1.22 times the sum of their covalent radii plus 0.1 Å, and hollows of different stacking aren't told apart. Wavenumbers are with the slab held still, so by the reduced mass the stretch of a bond to one of its atoms is too low, by up to about half where that atom is much the lighter. The layer is held still too, so the stretch of a heavy atom's bond to one of its light atoms can be several times too low. The layer serves as the surface. Its atoms stay near their places in the lowest arrangement found in which all touch the slab, and none of the slab's moves by over about 1.8 Å. Each energy is taken against that layer alone. Whatever the equation names is added to the whole layer. Whether such a layer would form, or last at a process's temperature, isn't tested here.", "the_layer_alone_in_rev-vdW-DF2": {"copies_by_their_bonds": {"Al to 2 Al and 1 Sc": 12, "Al to 3 Al": 4}, "contacts_of_bonding_length_between_copies": {"Al–Al": 48}}, "known_errors": ["Against 9 binding energies of H, O and small molecules on Ru, Rh and Ir, derived from measurements, the mean absolute error was 0.33 eV (29% of the mean size) in rev-vdW-DF2, 0.49 (43%) in r²SCAN+rVV10, 0.33 (29%) in optB88-vdW and 0.29 (25%) in RPBE. In rev-vdW-DF2, all of them were too strong. RPBE's error is mostly that of NH₃ and two alkanes, which it binds too weakly or not at all. In rev-vdW-DF2, 7 differences between them of over 0.2 eV (0.61 on average) were 25% off, and 100% had the right sign. So rev-vdW-DF2 missed our pass mark (0.2 eV and 25%, with differences under 50% off and 85% right in sign). Trends between faces are barely tested. No measured case had a halogen, a precursor or a large ligand, or was on Mo or a compound.", "That check is of clean faces. Among spectators only two values were checked, water's binding among O on Ru and CO's barrier to burning among O on Rh (with 0.44 of a layer, against the measured 0.5), and the mean absolute error was 0.18 eV (20% of the mean size) in rev-vdW-DF2, 0.33 (37%) in r²SCAN+rVV10, 0.18 (21%) in optB88-vdW and 0.27 (30%) in RPBE. These are too few for a pass.", "A lower arrangement may exist. A fragment that is no step's reactant has seldom had such a start.", "Of 161 random states and tops on covered faces, a search twice as long from another seed found one lower by over 0.1 eV for 29 (18%), by 1.12 eV at most, and only a higher one for 25. It found one for 1 of the 2 that had none.", "In 14 random cases with no spin in the narrower cells, VASP's r²SCAN+rVV10 gave the saddles' heights over their two ends within 0.008 eV of this program's on average (1.0% of their mean size), and 0.04 eV at worst."], "search": "The learned potential PET-MAD relaxed 32 starts. Another learned potential relaxed the lowest again, with more starts. DFT relaxed 5 of the proposed structures.", "reaction": "Al(solid) → Al*", "its_energy_eV": {"covered": {"rev-vdW-DF2": 0.31, "r²SCAN+rVV10": 0.43, "optB88-vdW": 0.21, "RPBE": 0.41, "range": "0.22 eV, 65% of their mean size (0.22 eV without RPBE)", "signs": "agree"}, "clean": {"rev-vdW-DF2": 0.05, "r²SCAN+rVV10": 0.04, "optB88-vdW": -0.02, "RPBE": 0.1}}, "rise_from_the_clean_face_eV": {"rev-vdW-DF2": 0.26, "r²SCAN+rVV10": 0.39, "optB88-vdW": 0.23, "RPBE": 0.32, "range": "0.16 eV, 53% of their mean size (0.16 eV without RPBE)", "signs": "agree"}, "in_rev-vdW-DF2": {"bonded": "Al to 3 Al", "bonded_on_the_clean_face": "Al to 3 Al", "bonds_to_the_slab_Å": {"Al1–Al(l)": [2.6, 2.61, 2.61]}, "bader_charge_e": 0.22, "work_function_eV": {"the_layer_alone": 4.29, "with_it": 4.32}, "wavenumbers_cm-1": "173 184 214", "structure_Å": "Al1 0.00 0.00 4.22; Al(l) -1.67 0.94 2.45; Al(l) 0.05 -1.92 2.45; Al(l) 1.70 0.90 2.45"}, "run_times": ["a search for a fragment's layers with the learned potential PET-MAD (84 atoms): 1,716 s on 16 vCPUs (AMD EPYC).", "anneals by molecular dynamics, and relaxations with a learned potential, and not DFT (80 atoms): 52 s on one shared H100.", "relaxations with a learned potential, and not DFT, 2 runs (80 to 81 atoms): 1 to 6 s each on one shared H100.", "rev-vdW-DF2 relaxation of a slab in our DFT code, 9 runs (80 to 81 atoms): 30 to 198 s each on 16 vCPUs (AMD EPYC, Intel Xeon).", "rev-vdW-DF2 single point on a slab in our DFT code, with a search for lower electronic states, 3 runs (80 to 81 atoms): 14 to 281 s each on 16 vCPUs (AMD EPYC).", "a search for a fragment's poses with the learned potential PET-MAD (81 atoms): 50 s on 16 vCPUs (AMD EPYC).", "r²SCAN+rVV10 single point on a slab in our DFT code, with a search for lower electronic states, 2 runs (80 to 81 atoms): 87 to 101 s each on 16 vCPUs (AMD EPYC).", "optB88-vdW single point on a slab in our DFT code, with a search for lower electronic states, 2 runs (80 to 81 atoms): 38 to 50 s each on 16 vCPUs (AMD EPYC, Intel Xeon).", "RPBE single point on a slab in our DFT code, with a search for lower electronic states, 2 runs (80 to 81 atoms): 28 to 60 s each on 16 vCPUs (AMD EPYC, Intel Xeon).", "rev-vdW-DF2 force constants of an adsorbate by finite differences in our DFT code (81 atoms): 47 s on 16 vCPUs (AMD EPYC)."]}